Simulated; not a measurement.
{"material": "amorphous Ti₄₇La₂₀Al₁₈Nb₁₅ oxide", "nominal_atomic_percent": {"Al": 6.24, "La": 6.93, "Nb": 5.2, "O": 65.34, "Ti": 16.29}, "how_its_cells_were_made": "The learned potential PET-MAD-S 1.6 cooled 6 melts of about 98 atoms (starting temperature 2800 to 3500 K) at 61 to 77 K/ps, with its pressure corrected to DFT's, to 45% of their starting temperature, and then to 300 K in a few ps. VASP, in r²SCAN+rVV10 without spin, then relaxed each glass's atoms and volume at 0 K. Springs kept the hot anions from pairing. So fast a quench leaves more disorder than a real glass has, and the composition may really crystallise or unmix.", "cell": "Number 6 of 6. One cell's values scatter about the glass's.", "atoms_in_the_cell": {"Al": 6, "La": 7, "Nb": 5, "O": 64, "Ti": 16}, "structure": {"method": "A learned potential's quench, last relaxed in r²SCAN+rVV10 by our DFT code.", "cubic_cell_side_angstrom": 10.903, "positions_angstrom": {"Al": [[4.07, 4.58, 5.89], [6.41, 4.09, 4.02], [6.62, 1.41, 0.08], [1.57, 2.12, 7.42], [3.62, 1.97, 1.45], [10.45, 3.8, 8.06]], "La": [[10.35, 10.6, 9.71], [6.17, 6.98, 7.51], [9.63, 0.29, 6.03], [3.3, 5.88, 1.24], [4.74, 3.66, 9.68], [3.73, 10.65, 9.79], [8.51, 10.01, 2.42]], "Nb": [[9.17, 5.33, 5.32], [1.99, 5.66, 8.24], [6.08, 7.0, 3.87], [10.2, 7.42, 7.84], [0.09, 6.52, 2.51]], "O": [[7.33, 8.0, 3.14], [8.29, 6.03, 0.13], [8.38, 8.91, 0.02], [5.38, 5.22, 4.95], [10.6, 9.16, 7.25], [10.04, 9.54, 4.26], [1.48, 5.08, 2.72], [2.74, 5.45, 9.86], [3.64, 3.69, 0.99], [8.06, 3.78, 4.48], [1.36, 3.87, 7.64], [6.52, 4.64, 8.12], [6.82, 3.31, 0.25], [5.55, 8.14, 9.43], [5.42, 8.01, 5.37], [8.85, 3.53, 1.74], [9.09, 3.46, 9.23], [9.65, 5.66, 3.46], [10.87, 2.08, 10.86], [1.63, 7.45, 7.75], [4.45, 0.57, 5.12], [3.69, 5.55, 7.32], [10.57, 10.63, 1.17], [8.45, 1.15, 10.85], [4.8, 3.16, 6.62], [10.55, 8.09, 9.69], [5.48, 5.6, 0.13], [3.66, 9.27, 6.9], [5.78, 9.32, 1.28], [2.33, 0.98, 0.64], [3.11, 8.92, 0.8], [6.37, 10.72, 9.92], [10.43, 6.5, 6.08], [6.53, 5.3, 2.71], [6.74, 9.59, 7.0], [8.43, 7.26, 8.05], [6.8, 0.87, 1.85], [7.64, 6.35, 5.36], [4.22, 0.45, 2.48], [3.07, 9.63, 3.74], [8.67, 10.72, 8.21], [7.61, 1.7, 6.79], [6.56, 10.41, 4.37], [5.09, 0.34, 7.57], [1.27, 7.73, 3.31], [4.55, 7.41, 2.76], [2.62, 4.33, 5.02], [10.78, 1.85, 7.68], [0.23, 6.24, 0.68], [9.14, 4.15, 6.89], [3.05, 1.83, 8.35], [1.37, 10.12, 5.62], [2.28, 1.64, 5.85], [10.7, 3.66, 4.74], [9.79, 7.93, 1.91], [4.8, 1.57, 0.06], [1.71, 10.3, 8.66], [0.26, 2.6, 2.56], [5.6, 2.64, 3.66], [9.05, 1.22, 3.81], [2.73, 2.25, 3.14], [6.65, 2.1, 9.04], [10.88, 5.57, 8.57], [1.13, 0.24, 3.25]], "Ti": [[6.56, 9.01, 10.6], [5.38, 9.84, 5.89], [1.48, 3.63, 3.83], [5.85, 0.9, 3.37], [0.73, 1.14, 1.49], [0.9, 9.44, 3.98], [9.2, 2.75, 0.08], [2.81, 0.61, 4.09], [1.9, 9.26, 7.2], [4.09, 9.21, 2.17], [9.46, 2.9, 3.4], [6.97, 4.99, 0.89], [7.0, 0.41, 8.06], [7.64, 3.28, 7.93], [4.06, 1.58, 6.71], [9.55, 7.34, 0.16]]}}, "density": {"method": "The volume that VASP's r²SCAN+rVV10 gave after the learned potential's quench.", "known_error": "It was 4% from the measured density (root mean square) in 45 oxide glasses and dense films.", "g_per_cm3": 4.34}, "thermal_conductivity": {"method": "Calculated by the harmonic theory of Allen and Feldman, in r²SCAN+rVV10 without spin, by our plane-wave PAW DFT code. That relaxed the cell's atoms again at its volume, to 0.003 eV/Å, and found its force constants by perturbation theory, at 500 eV and Γ. They were interpolated to 4×4×4 wavevectors, with the long-ranged forces of the Born charges. A mode's diffusivity sums its couplings to the others by the heat flux, and we gave that sum's delta function a Gaussian's standard deviation of 1.2 meV, which is four spacings of the lower half of the modes. The modes have Bose–Einstein statistics, and the structure is frozen at every temperature. Anharmonicity, the long free paths of sound waves, any electrons' heat and a film's interfaces are left out.", "known_error": "It usually reads low, and it failed its check on films. For about 55 bulk oxide glasses at room temperature, it gave a median 0.8 of the measured value, and 0.65 to 1.1 for eight in ten. About a quarter of those were measured as diffusivities, which we multiplied by our own heat capacities. For 19 oxide and nitride films the median was 0.8 too, but that range was 0.5 to 1.6, and it predicted the changes between one laboratory's films no better than assuming none. In–Zn and In–Ga–Zn oxides read 0.45 to 0.75, and no oxide of Hf or Zr could be checked. Other temperatures are nearly unchecked, and the cold values can be much lower still, as Si₃N₄'s was at 100 K.", "at_300_k_w_per_m_k": 0.859, "along_x_y_and_z_at_300_k_w_per_m_k": [0.912, 0.825, 0.839], "by_temperature_w_per_m_k": {"100 K": 0.432, "150 K": 0.595, "200 K": 0.712, "250 K": 0.797, "300 K": 0.859, "400 K": 0.939, "500 K": 0.985, "600 K": 1.01}}, "dielectric_response": {"method": "Perturbation theory in r²SCAN+rVV10 by our DFT code, on a shifted 2×2×2 mesh, with the ions' part from the harmonic modes at Γ. One soft mode can dominate that part in a cell.", "known_error": "These weren't themselves checked against measurements. In 356 oxide cells both constants were a median 2% above those of a method in VASP, whose static constant erred by about 25% against measured oxides. That one was 1.6 to 1.8 times too high for five of nine films with much La or Zr, and only 0.4 to 0.6 of the four highest measured constants, those of Nb₂O₅, SrTa₂O₆, LaLuO₃ and a bismuth borate.", "electronic_dielectric_constant": 4.25, "static_dielectric_constant": 19.5, "mean_born_charges_e": {"Al": 3.14, "La": 4.44, "Nb": 5.86, "O": -2.36, "Ti": 4.47}}, "run_times": ["r²SCAN+rVV10 relaxation, perturbation theory with a field and Allen–Feldman sums in our DFT code (98 atoms): 480 s on 16 vCPUs (AMD EPYC)."]}